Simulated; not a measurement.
{"formula": "FePt7Cu4", "space_group": "C2/m", "property": "Bader charges", "method": {"name": "r²SCAN, with Bader's analysis of the density", "program": "our DFT code", "known_error": "In our tests on over 100 crystals, our DFT code's and VASP's mean charges of an element differed by 0.01 e in the median, and by about 0.3 e at most, in perchlorates, where our DFT code's match a calculation with all the electrons."}, "notes": ["Sites are numbered by element in the order of the structure's list, and are given only where an element's atoms differ by 0.05 e or more.", "A Bader charge is not an oxidation state: in a salt it's usually smaller, and in an alloy it also counts how the atoms share the space.", "Our own script averages the atoms' charges, and gives any maximum of the density on a bond between two like atoms of a non-metal or metalloid to those atoms.", "Electrons between the atoms, as in an electride, count as an atom's unless the density has a maximum there.", "The values leave out spin–orbit coupling.", "The remaining notes are on the crystal's structure and ground state.", "r²SCAN puts the magnetic metals Cr, Fe and Co too low in energy beside many of their compounds, so one that has been made can seem unstable, most of all where that element is among its competing phases.", "r²SCAN can give a metal moments that are too large, or that the real one lacks, and can choose the wrong order."], "values": {"mean_charges_e": {"Fe": 0.98, "Pt": -0.36, "Cu": 0.38}, "charges_of_unlike_sites_e": {"Pt1": -0.27, "Pt2": -0.36, "Pt3": -0.3, "Pt4": -0.46}, "mean_basin_volumes_Å3": {"Fe": 9.6, "Pt": 16.7, "Cu": 10.3}}, "structure": {"cell": {"a": 8.377, "b": 3.867, "c": 10.772, "beta": 106.38}, "sites": [["Fe", "2a", 0, 0, 0], ["Pt", "2c", 0, 0, 0.5], ["Pt", "4i", 0.0042, 0, 0.243], ["Pt", "4i", 0.3358, 0, 0.3387], ["Pt", "4i", 0.3375, 0, 0.0792], ["Cu", "4i", 0.3265, 0, 0.8286], ["Cu", "4i", 0.3328, 0, 0.5852]], "relaxed_in": "r²SCAN", "starting_structure": "a calculated one from the Alexandria database"}, "ground_state": {"method": "r²SCAN", "program": "our DFT code", "energy_above_hull_meV_per_atom": 45, "magnetic_order": "ferromagnetic"}, "run_times": {"this_property": ["Our DFT code, r²SCAN single point with Bader charges (12 atoms, 784 k-points, spin-polarised): 2.5 min on 16 vCPUs (Intel Xeon)."]}}